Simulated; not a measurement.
{"material": "amorphous Sn₇₁W₁₆Mg₁₃ oxide", "nominal_atomic_percent": {"Mg": 4.29, "O": 67.0, "Sn": 23.43, "W": 5.28}, "how_its_cells_were_made": "The learned potential PET-MAD-S 1.6 cooled 6 melts of about 99 atoms (starting temperature 3200 to 3600 K) at 69 to 79 K/ps, with its pressure corrected to DFT's, to 45% of their starting temperature, and then to 300 K in a few ps. VASP, in r²SCAN+rVV10 without spin, then relaxed each glass's atoms and volume at 0 K. Springs kept the hot anions from pairing. So fast a quench leaves more disorder than a real glass has, and the composition may really crystallise or unmix.", "cell": "Number 1 of 6. One cell's values scatter about the glass's.", "atoms_in_the_cell": {"Mg": 4, "O": 65, "Sn": 23, "W": 5}, "structure": {"method": "A learned potential's quench, last relaxed in r²SCAN+rVV10 by our DFT code.", "cubic_cell_side_angstrom": 10.818, "positions_angstrom": {"Mg": [[1.21, 3.91, 7.01], [8.11, 9.82, 1.56], [4.21, 9.88, 5.52], [9.82, 5.45, 9.26]], "O": [[2.12, 9.86, 5.76], [8.02, 1.35, 5.22], [4.22, 0.78, 8.99], [2.8, 2.72, 4.13], [0.1, 3.01, 2.32], [9.8, 9.38, 4.11], [8.46, 7.93, 2.37], [10.56, 5.52, 2.83], [2.05, 6.15, 6.78], [6.14, 8.91, 1.75], [9.77, 10.65, 0.98], [1.15, 4.7, 8.83], [3.01, 2.92, 9.84], [6.16, 9.19, 4.84], [6.35, 2.64, 9.81], [10.52, 1.3, 4.03], [6.26, 8.69, 9.01], [4.05, 6.86, 8.45], [5.62, 3.48, 4.47], [1.44, 10.57, 2.85], [10.53, 10.77, 6.54], [1.35, 0.7, 8.52], [3.22, 3.19, 6.79], [0.45, 4.0, 5.13], [1.27, 1.91, 0.42], [8.34, 9.05, 6.59], [9.63, 2.17, 9.86], [8.57, 7.26, 8.27], [8.1, 0.41, 8.61], [5.73, 2.87, 6.89], [10.09, 5.58, 7.16], [2.23, 8.53, 8.64], [8.21, 3.79, 6.36], [10.46, 4.55, 0.15], [7.94, 5.35, 0.81], [8.48, 8.55, 10.68], [7.48, 0.11, 3.07], [6.49, 5.89, 6.46], [4.57, 0.96, 5.38], [2.9, 5.36, 4.28], [6.85, 0.08, 0.39], [3.56, 0.28, 1.03], [5.81, 6.4, 2.63], [8.12, 2.55, 1.41], [4.0, 7.78, 5.14], [3.41, 7.48, 2.27], [3.9, 8.86, 10.58], [10.23, 9.74, 8.93], [5.4, 1.78, 2.63], [5.68, 6.56, 10.72], [0.55, 8.18, 1.72], [4.25, 9.52, 7.42], [1.47, 9.98, 0.08], [2.44, 4.45, 1.8], [0.17, 8.08, 6.72], [0.16, 7.12, 9.73], [1.15, 7.55, 4.31], [10.5, 2.58, 7.08], [4.1, 9.8, 3.16], [5.05, 4.15, 0.97], [5.26, 4.57, 8.64], [2.69, 5.83, 10.64], [7.82, 4.79, 8.87], [9.08, 6.88, 4.91], [8.56, 3.6, 3.69]], "Sn": [[10.6, 8.83, 10.77], [5.38, 0.04, 1.78], [7.96, 10.11, 4.9], [8.13, 9.21, 8.67], [7.15, 2.19, 3.38], [5.24, 8.11, 3.41], [2.6, 0.85, 10.15], [1.39, 4.1, 3.41], [7.86, 1.54, 10.42], [4.53, 2.67, 8.55], [1.57, 4.0, 10.78], [1.15, 9.71, 7.57], [0.57, 10.47, 4.69], [6.36, 4.61, 10.38], [9.62, 2.77, 5.28], [10.17, 7.46, 3.23], [10.1, 1.07, 8.29], [0.21, 1.06, 1.89], [2.61, 9.28, 1.62], [7.14, 7.2, 1.09], [4.08, 5.81, 1.31], [1.97, 6.56, 8.93], [9.34, 4.2, 1.78]], "W": [[4.47, 8.54, 8.89], [4.23, 2.66, 5.25], [2.5, 6.8, 5.19], [9.48, 7.15, 6.65], [6.83, 4.43, 7.28]]}}, "density": {"method": "The volume that VASP's r²SCAN+rVV10 gave after the learned potential's quench.", "known_error": "It was 4% from the measured density (root mean square) in 45 oxide glasses and dense films.", "g_per_cm3": 6.28}, "thermal_conductivity": {"method": "Calculated by the harmonic theory of Allen and Feldman, in r²SCAN+rVV10 without spin, by our plane-wave PAW DFT code. That relaxed the cell's atoms again at its volume, to 0.003 eV/Å, and found its force constants by perturbation theory, at 500 eV and Γ. They were interpolated to 4×4×4 wavevectors, with the long-ranged forces of the Born charges. A mode's diffusivity sums its couplings to the others by the heat flux, and we gave that sum's delta function a Gaussian's standard deviation of 1.1 meV, which is four spacings of the lower half of the modes. The modes have Bose–Einstein statistics, and the structure is frozen at every temperature. Anharmonicity, the long free paths of sound waves, any electrons' heat and a film's interfaces are left out.", "known_error": "It usually reads low, and it failed its check on films. For about 55 bulk oxide glasses at room temperature, it gave a median 0.8 of the measured value, and 0.65 to 1.1 for eight in ten. About a quarter of those were measured as diffusivities, which we multiplied by our own heat capacities. For 19 oxide and nitride films the median was 0.8 too, but that range was 0.5 to 1.6, and it predicted the changes between one laboratory's films no better than assuming none. In–Zn and In–Ga–Zn oxides read 0.45 to 0.75, and no oxide of Hf or Zr could be checked. Other temperatures are nearly unchecked, and the cold values can be much lower still, as Si₃N₄'s was at 100 K.", "at_300_k_w_per_m_k": 0.678, "along_x_y_and_z_at_300_k_w_per_m_k": [0.693, 0.628, 0.714], "by_temperature_w_per_m_k": {"100 K": 0.367, "150 K": 0.492, "200 K": 0.577, "250 K": 0.636, "300 K": 0.678, "400 K": 0.73, "500 K": 0.759, "600 K": 0.776}}, "dielectric_response": {"method": "Perturbation theory in r²SCAN+rVV10 by our DFT code, on a shifted 2×2×2 mesh, with the ions' part from the harmonic modes at Γ. One soft mode can dominate that part in a cell.", "known_error": "These weren't themselves checked against measurements. In 356 oxide cells both constants were a median 2% above those of a method in VASP, whose static constant erred by about 25% against measured oxides. That one was 1.6 to 1.8 times too high for five of nine films with much La or Zr, and only 0.4 to 0.6 of the four highest measured constants, those of Nb₂O₅, SrTa₂O₆, LaLuO₃ and a bismuth borate.", "electronic_dielectric_constant": 3.96, "static_dielectric_constant": 12.7, "mean_born_charges_e": {"Mg": 2.33, "O": -1.97, "Sn": 4.12, "W": 4.76}}, "run_times": ["r²SCAN+rVV10 relaxation, perturbation theory with a field and Allen–Feldman sums in our DFT code (97 atoms): 607 s on 16 vCPUs (AMD EPYC)."]}